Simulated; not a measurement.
{"formula": "Mg5Ni6Al", "space_group": "Immm", "property": "plasma frequency and Fermi velocity", "method": {"name": "r²SCAN", "program": "The DFT code and BoltzTraP2 26.3.1", "known_error": "In our tests on 28 metals, its plasma frequencies missed the measured ones by 13% in the median and were mostly too high, most of all in the magnets Fe and FeSn, at 1.7 and 2.6 times the measured."}, "notes": ["BoltzTraP2 interpolated the bands from 4232 irreducible k-points. The sums over the Fermi surface are at 300 K, without spin–orbit coupling. The plasma frequency is Drude's, unscreened. All electrons are taken to have one mean free path λ, which isn't calculated. Correlations that make electrons heavier are left out.", "These are the figures of the magnetic order that is given, and can change much with that order."], "caution": "The crystal's structure or ground state is in some doubt; see the notes after the results.", "structure": {"cell": {"a": 4.225, "b": 5.991, "c": 12.666}, "sites": [["Mg", "2a", 0, 0, 0], ["Mg", "4i", 0, 0, 0.3278], ["Mg", "4j", 0.5, 0, 0.1647], ["Ni", "4h", 0, 0.2298, 0.5], ["Ni", "8l", 0, 0.2609, 0.1602], ["Al", "2d", 0.5, 0, 0.5]], "relaxed_in": "r²SCAN", "starting_structure": "a calculated one from the Alexandria database"}, "values": {"plasma_frequency_eV": 5.43, "rms_fermi_velocity_1e5_m_per_s": 6.84, "resistivity_times_mean_free_path_1e-16_ohm_m2": 12.5, "lowest_plasma_frequency_eV": 5.21, "highest_plasma_frequency_eV": 5.55, "resistivity_times_mean_free_path_along_best_axis_1e-16_ohm_m2": 11.9, "resistivity_times_mean_free_path_along_worst_axis_1e-16_ohm_m2": 13.6, "spin_polarisation_of_current_percent": 50}, "ground_state": {"method": "r²SCAN", "program": "dft", "energy_above_hull_meV_per_atom": 48, "magnetic_order": "ferromagnetic"}, "notes_on_the_results": {"notes": ["The plasma frequency is 5.55 eV along a, 5.54 along b and 5.21 along c, with a root mean square of 5.43.", "The resistivity times λ is 11.9 × 10⁻¹⁶ Ω m² along a, 12.1 along b and 13.6 along c, with a harmonic mean of 12.5.", "The mean plasma frequency is 4.71 eV for the majority spin and 2.72 eV for the minority spin, which add in squares. In these sums the two spins have 0.19 and 0.13 states per eV and atom, with root-mean-square velocities of 7.70 and 5.36 × 10⁵ m/s. With one relaxation time, the current's spin polarisation is 50%, in favour of the majority spin.", "The remaining notes are on the crystal's structure and ground state.", "DFT often gives a metal weak moments that the real one lacks, so this one's may not be real."]}, "run_times": {"this_property": ["r²SCAN single point with band energies, 20 runs (12 atoms, 540 k-points, spin-polarised): from 22 s (bands at 93 k-points) to 42 s (bands at 289 k-points) on 16 vCPUs, summing to 10 min.", "BoltzTraP2, band interpolation and Boltzmann transport, 4 runs (12 atoms, 16 bands): from 14 s (93 irreducible k-points) to 29 s (1,513 irreducible k-points) on 4 vCPUs (AMD EPYC), summing to 82 s.", "BoltzTraP2, band interpolation and Boltzmann transport (12 atoms, 16 bands, 4,232 irreducible k-points): 72 s on 32 vCPUs (Intel Xeon).", "Together these used 3.5 vCPU-hours."]}}